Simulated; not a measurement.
{"formula": "Hf3Zr2Rh3", "space_group": "Immm", "property": "relaxed structure and formation energy", "method": {"name": "r²SCAN", "program": "dft", "known_error": "On alloys and other crystals with few anions or none in our tests, it missed measured formation enthalpies by 0.05 eV per atom and volumes by 1.5% on average. Its competing phases and elements may have used any of our builds. Put on one zero, their energies agreed within 0.13 meV per atom in nine of ten, but about one magnetic run in fifty ended in another state."}, "notes": ["A learned potential took the relaxation's first steps, and DFT finished it. No distortion of lower symmetry was looked for, except any that an order of spins or orbitals brings, so the crystal may be unstable against one.", "The values with spin–orbit coupling rest on a further run, with no atom moved. All the others leave it out.", "The hull is built from a list of measured and predicted phases of these elements, in the same method. Most of those were relaxed by a learned potential and then loosely by DFT, which in a few left the potential's cell as it was.", "In our tests the cohesive energies of 22 transition metals missed by 0.4 eV per atom on average, and a compound carries its elements' errors in proportion.", "The states at the Fermi level are averaged over about 0.1 eV.", "A label such as Hf1 counts that element's sites, in the structure's order.", "The formation energy is relative to hcp Hf, ω-Zr (lower in r²SCAN than its usual form) and fcc Rh.", "Our list of phases has no other structure of this formula, so none was compared."], "values": {"formation_energy_eV_per_atom": -0.666, "energy_above_hull_meV_per_atom": 45, "cohesive_energy_eV_per_atom": 6.51, "band_gap_eV": 0.0, "states_at_fermi_level_per_eV_per_atom": 0.57, "unenhanced_sommerfeld_coefficient_mJ_per_K2_per_mol_of_atoms": 1.34, "density_g_per_cm3": 11.6, "volume_Å3_per_atom": 18.37, "magnetic_order": "none", "formation_energy_with_spin_orbit_eV_per_atom": -0.672, "band_gap_with_spin_orbit_eV": 0.0, "states_at_fermi_level_with_spin_orbit_per_eV_per_atom": 0.56, "dimensions_of_bonding": 3, "is_polar": false, "nearest_neighbours_Å": {"Hf–Rh": 2.77, "Zr–Zr": 2.87}, "neighbours": {"Hf1": "8 Rh (4 at 2.77 and 4 at 2.86 Å) and 6 Hf (4 at 3.18 and 2 at 3.44 Å)", "Hf2": "6 Rh (2 at 2.80 and 4 at 2.86 Å), 4 Zr (2 at 3.11 and 2 at 3.27 Å) and 4 Hf (2 at 3.18 and 2 at 3.44 Å)", "Zr": "6 Zr (4 at 2.87 and 2 at 3.44 Å), 2 Rh at 2.93 Å and 4 Hf (2 at 3.11 and 2 at 3.27 Å)", "Rh1": "8 Hf (4 at 2.80 and 4 at 2.86 Å) and 4 Rh at 3.16 Å", "Rh2": "6 Hf (2 at 2.77 and 4 at 2.86 Å), 2 Zr at 2.93 Å and 2 Rh at 3.16 Å"}, "lowest_mixture_of_other_formulas": [{"formula": "HfRh", "space_group": "Cmcm", "share_of_atoms": 0.417, "formation_energy_eV_per_atom": -0.946, "structure_is_by_analogy": true}, {"formula": "HfZrRh2", "space_group": "Cmcm", "share_of_atoms": 0.333, "formation_energy_eV_per_atom": -0.929, "structure_is_from": "OQMD"}, {"formula": "HfZr2", "space_group": "P6/mmm", "share_of_atoms": 0.25, "formation_energy_eV_per_atom": -0.03, "structure_is_from": "OQMD"}], "energy_above_that_mixture_meV_per_atom": 45}, "structure": {"cell": {"a": 3.438, "b": 4.571, "c": 18.704}, "sites": [["Hf", "2a", 0, 0, 0], ["Hf", "4j", 0.5, 0, 0.382], ["Zr", "4i", 0, 0, 0.2431], ["Rh", "2c", 0.5, 0.5, 0], ["Rh", "4j", 0.5, 0, 0.1164]], "relaxed_in": "r²SCAN", "before_relaxation": {"source": "a calculated one from the Alexandria database", "space_group": "Immm", "cell": {"a": 3.451, "b": 4.595, "c": 18.776}, "sites": [["Hf", "2a", 0, 0, 0], ["Hf", "4j", 0.5, 0, 0.3821], ["Zr", "4i", 0, 0, 0.2434], ["Rh", "2c", 0.5, 0.5, 0], ["Rh", "4j", 0.5, 0, 0.1169]]}}, "notes_on_the_results": {"notes": ["No lower state came from starting with parallel or opposed spins."]}, "run_times": {"relaxation_and_ground_state": ["The learned potential PET-MAD, first guess at the structure, which DFT may not use (8 atoms): 11 s on 4 vCPUs (AMD EPYC).", "r²SCAN single point, 7 runs (8 atoms): from 10 s (200 k-points, light settings) to 28 s (200 k-points, spin-polarised, light settings) on 4 vCPUs (AMD EPYC), summing to 2.3 min.", "r²SCAN single point, 4 runs (16 atoms, 100 k-points, spin-polarised, light settings): 17 to 21 s each on 16 vCPUs (AMD EPYC), summing to 72 s.", "r²SCAN relaxation, 2 runs (8 atoms, 6 steps): 13 s (336 k-points) and 17 s (640 k-points) on 16 vCPUs (AMD EPYC).", "r²SCAN single point with band energies (8 atoms, 336 k-points, bands at 286 k-points): 14 s on 16 vCPUs (AMD EPYC).", "r²SCAN single point with density of states (8 atoms, 200 k-points, 1,600-point k-mesh for the density of states): 14 s on 16 vCPUs (AMD EPYC).", "r²SCAN+SOC single point with density of states (8 atoms, 200 k-points, 1,600-point k-mesh for the density of states): 37 s on 16 vCPUs (AMD EPYC).", "Together these used 55 vCPU-minutes."]}}